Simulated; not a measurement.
{"formula": "BaAg2SiTeS3", "space_group": "Cm", "property": "electric field gradients and quadrupole couplings", "method": {"name": "r²SCAN+rVV10", "program": "dft", "known_error": "In our tests on 74 crystals, 83 quadrupole couplings of various elements lay typically 10% from the measured ones, and within 25% four times in five, though small ones can be far off."}, "notes": ["The gradients are for atoms at rest. Vzz is the tensor's principal value of largest size. A coupling is the size of eQVzz/h, for the isotope's tabulated quadrupole moment Q (Stone, IAEA, INDC(NDS)-0833, 2021). A site's number counts its element's sites in the structure's order.", "Spin–orbit coupling is left out, which can move the gradients at and beside Te. In our tests it moved some heavy elements' by next to nothing, and Bi's in Bi₂Se₃ by over half.", "The remaining notes are on the crystal's structure and ground state.", "r²SCAN+rVV10 puts Cu's and Ag's filled d levels too high, so such a compound's gap is typically 0.6 to 1.1 eV too narrow, and can close."], "caution": "Some of these results are doubtful; see the notes after them.", "values": {"sites": {"Ag": {"Vzz_1e21_V_per_m2": 9.86, "asymmetry": 0.39}, "Ba": {"Vzz_1e21_V_per_m2": -2.78, "asymmetry": 0.5, "isotope": "137Ba", "quadrupole_coupling_size_MHz": 15.9, "highest_NQR_line_MHz": 8.26}, "Si": {"Vzz_1e21_V_per_m2": 1.62, "asymmetry": 0.5}, "Te": {"Vzz_1e21_V_per_m2": 32.8, "asymmetry": 0.83}, "S1": {"Vzz_1e21_V_per_m2": 9.71, "asymmetry": 0.71, "Vzz_axis": "along c (towards a neighbouring Si)", "isotope": "33S", "quadrupole_coupling_size_MHz": 16.3, "highest_NQR_line_MHz": 8.81}, "S2": {"Vzz_1e21_V_per_m2": 9.23, "asymmetry": 0.78, "Vzz_axis": "towards a neighbouring Si", "isotope": "33S", "quadrupole_coupling_size_MHz": 15.5, "highest_NQR_line_MHz": 8.49}}}, "structure": {"cell": {"a": 8.259, "b": 9.503, "c": 6.393, "beta": 127.74}, "sites": [["Ag", "4b", 0, 0.2384, 0], ["Ba", "2a", 0.4866, 0, 0.4561], ["Si", "2a", 0.0443, 0, 0.5318], ["Te", "2a", 0.6852, 0, 0.1067], ["S", "2a", 0.0478, 0, 0.8669], ["S", "4b", 0.1769, 0.1863, 0.5141]], "relaxed_in": "r²SCAN+rVV10", "starting_structure": "a calculated one from the Open Quantum Materials Database"}, "ground_state": {"method": "r²SCAN+rVV10", "program": "dft", "energy_above_hull_meV_per_atom": 87, "magnetic_order": "none"}, "notes_on_the_results": {"notes": ["By Löwdin's projections, S1's p orbital along the axis of Vzz holds 1.37 electrons, and the two across it 1.71 each on average; S2's p orbital along the axis of Vzz holds 1.37 electrons, and the two across it 1.71 each on average. These counts move charge from anions to cations, so they compare only between sites with like neighbours, and to about 0.03 electron. In our tests such counts followed large changes of a gradient, but not always those of about 10%.", "Where the asymmetry is near 1, Vzz's sign and axis say little."]}, "run_times": {"this_property": ["r²SCAN+rVV10 single point with electric field gradients (8 atoms, 192 k-points): 35 s on 4 vCPUs (Intel Xeon).", "r²SCAN+rVV10 single point (8 atoms, 192 k-points): 45 s on 4 vCPUs (Intel Xeon).", "Together these used 5.3 vCPU-minutes."]}}